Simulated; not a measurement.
{"formula": "Si3C", "space_group": "P-4m2", "property": "pair of antisites", "of": {"defect": "C and Si on each other's sites", "charge": 0}, "method": {"name": "r²SCAN supercell, relaxed in a fixed cell", "program": "dft", "known_error": "It wasn't checked against measurement; in seven tests a larger cell changed it by up to 0.34 eV, and may change it by more where the two atoms aren't neighbours or leave their sites."}, "notes": ["Two nearby atoms of unlike elements, from among C and Si, were exchanged in a supercell of 64 atoms that repeats every 10.0 Å, and all atoms were relaxed in the fixed cell.", "An element's sites are numbered in the order in which the structure lists them."], "values": {"energy_to_exchange_two_nearby_atoms_eV": -1.43}, "structure": {"cell": {"a": 3.429, "c": 5}, "sites": [["Si", "1a", 0, 0, 0], ["Si", "2g", 0, 0.5, 0.297], ["C", "1c", 0.5, 0.5, 0.5]], "relaxed_in": "r²SCAN", "starting_structure": "an ordered model of a disordered alloy, made by putting other elements into a structure from the Materials Project or the Crystallography Open Database and relaxing it with the learned potential PET-OMat"}, "ground_state": {"method": "r²SCAN", "program": "dft", "energy_above_hull_meV_per_atom": 412, "magnetic_order": "none"}, "notes_on_the_results": {"notes": ["The cheapest pair is C–Si1 (3.48 Å), whose exchange takes −1.43 eV. Since that is below zero, the crystal is lower with some atoms exchanged than in this order.", "The mean distance to the atoms that were nearest to each site goes from 1.99 to 2.33 Å with Si on C's site (4 Si) and from 2.27 to 1.95 Å with C on Si1's site (4 Si). The distances that shorten by 0.4 Å or more, to under 3.6 Å, are 1 Si–Si from 3.43 to 3.01 Å, 1 Si–Si from 3.83 to 3.13 Å and 3 Si–Si from 3.83 to 3.30 Å.", "A learned potential (PET-OMat) gave DFT its first guess, and found no other low minimum by pushing the atoms around this pair, leaving aside any in which it goes back. A further pair was relaxed only with that potential, which puts C–Si2 (1.99 Å) higher, though it can misrank them. The relaxation kept any symmetry that the pair has, which may be all that stops its atoms from going back."]}, "run_times": {"this_property": ["The learned potential PET-OMat, relaxations of a supercell with an antisite pair (64 atoms, 2 defect positions): 35 s on 16 vCPUs (Intel Xeon).", "r²SCAN relaxation in a fixed cell, 2 runs (64 atoms, 3×3×3 k-mesh): 35 s (4 steps) and 56 s (5 steps) on 16 vCPUs.", "r²SCAN single point, 2 runs (4 atoms): 5 s (432 k-points) and 12 s (3,072 k-points) on 4 vCPUs (AMD EPYC).", "r²SCAN single point (64 atoms, 192 k-points): 3.0 min on 16 vCPUs (AMD EPYC).", "Together these used 82 vCPU-minutes.", "Its runs, timed or not, include those on the perfect crystal."]}}